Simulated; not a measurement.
{"formula": "Hf2Ti5In5", "space_group": "C2/m", "property": "orbital make-up of the electronic states", "method": {"name": "r²SCAN, with Löwdin's projections of the states", "program": "our DFT code", "known_error": "In our tests on 61 crystals, our DFT code and VASP agreed within 0.05 eV on a centre and 1 point on a share nine times in ten, but another choice of orbitals often changes a share by 10 to 60% of itself, and typically moves a centre by 0.1 eV, or by 0.3 for an early metal's d and 0.7 for a metal's p."}, "notes": ["Our DFT code projects the states on free atoms' orbitals, made orthogonal by Löwdin's method, and our own script averages over energy, so counts and shares are approximate.", "A shell's centre is the mean energy of the middle 80% of its filled states, over all its element's atoms, and its marks are the means around their 10% and 90% points. Its count includes its share of the bonds, so a formally empty shell has one too.", "Energies are from the Fermi level, and states are counted down to −17 eV. A shell may have gaps between its marks, so its centre is a mean and needn't be a level. Weight in a distant band can pull a mark far out, and the centre too.", "Densities of states are of both spins, and are converged to about 5%, except beside narrow peaks and in dips. Those at the Fermi level are averaged over about 0.1 eV, so beside a steep edge they take in its tail.", "The rest of the states lies in shells that aren't named, such as most elements' outer s, or in no orbital, as between the atoms. Most metals' empty p shells aren't projected on, so their neighbours' counts and shares take in part of that weight.", "These states are calculated without spin–orbit coupling, which would split Hf 5d and In 5p.", "The remaining notes are on the crystal's structure and ground state.", "r²SCAN can give a metal moments that are too large, or that the real one lacks, and can choose the wrong order."], "values": {"filled_shells": {"Hf 5d": {"electrons_per_atom": 3.2, "centre_eV": -1.72, "lower_mark_eV": -5.2, "upper_mark_eV": -0.4}, "Ti 3d": {"electrons_per_atom": 2.9, "centre_eV": -1.16, "lower_mark_eV": -3.4, "upper_mark_eV": -0.3}, "In 5s": {"electrons_per_atom": 1.1, "centre_eV": -6.1, "lower_mark_eV": -8.4, "upper_mark_eV": -2.6}, "In 5p": {"electrons_per_atom": 2.4, "centre_eV": -2.8, "lower_mark_eV": -6.5, "upper_mark_eV": -0.7}}, "states_at_the_fermi_level_per_eV_per_atom": 0.5, "mean_states_per_eV_per_atom_in_ranges_from_the_fermi_level": {"−1.5 to 0 eV": 1.01, "−0.3 to 0 eV": 0.61, "0 to 0.3 eV": 0.57, "0 to 1.5 eV": 0.92}, "shares_at_the_fermi_level_percent": {"Ti 3d": 62, "Hf 5d": 18, "In 5p": 15, "In 5s": 1, "the rest": 4}, "states_at_the_fermi_level_per_eV_per_atom_of_its_element": {"Hf 5d": 0.53, "Ti 3d": 0.74, "In 5s": 0.013, "In 5p": 0.18}}, "structure": {"cell": {"a": 13.798, "b": 3.877, "c": 9.854, "beta": 115.99}, "sites": [["Hf", "4i", 0.0837, 0, 0.7549], ["Ti", "2a", 0, 0, 0], ["Ti", "4i", 0.1702, 0, 0.5065], ["Ti", "4i", 0.2514, 0, 0.2523], ["In", "2d", 0, 0.5, 0.5], ["In", "4i", 0.331, 0, 0.9925], ["In", "4i", 0.4042, 0, 0.7384]], "relaxed_in": "r²SCAN", "starting_structure": "a calculated one from the Alexandria database"}, "ground_state": {"method": "r²SCAN", "program": "our DFT code", "energy_above_hull_meV_per_atom": 43, "magnetic_order": "antiferromagnetic"}, "notes_on_the_results": {"notes": ["Within 1.5 eV of the Fermi level the density of states, per eV and atom and averaged over about 0.1 eV, is highest (1.36) at −0.60 eV. It stays above half of that from −1.58 to −0.28 eV, which reaches beyond those 1.5 eV. Within 1.5 eV of the Fermi level it is lowest (0.49) at +0.05 eV."]}, "run_times": {"this_property": ["Our DFT code, r²SCAN single point with density of states (24 atoms, 10×10×10 k-mesh, 18×18×18 k-mesh for the density of states, spin-polarised): 41 min on 32 vCPUs (Intel Xeon)."]}}